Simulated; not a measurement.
{"formula": "CsNa3TiO4", "space_group": "P-1", "property": "band gap under pressure", "method": {"name": "r²SCAN, from cells of slightly less and more volume with the shape and atoms relaxed, at 0 K", "program": "dft", "known_error": "In our tests of r²SCAN on nine mostly stiff crystals without moments, the gap's dE/d ln V was on average 1.0 eV from the measured one and its dE/dP 7 meV per GPa, though a soft crystal's error per GPa can be many times that."}, "notes": ["The remaining notes are on the crystal's structure and ground state.", "In a wide-gap oxide of Ti, V, Nb, Ta, Mo or W, the gap in r²SCAN is typically 0 to 15% below the measured edge of absorption, by our tests."], "values": {"gap_slope_with_pressure_meV_per_GPa": 92.0, "gap_slope_with_log_volume_eV": -4.28, "least_direct_gap_slope_with_log_volume_eV": -4.32, "hydrostatic_bulk_modulus_GPa": 46.5}, "structure": {"cell": {"a": 6.505, "b": 8.524, "c": 11.312, "alpha": 82.15, "beta": 75.88, "gamma": 79.44}, "sites": [["Cs", "2i", 0.0285, 0.3812, 0.3759], ["Cs", "2i", 0.0475, 0.1384, 0.1261], ["Na", "2i", 0.1845, 0.4441, 0.8971], ["Na", "2i", 0.2044, 0.1664, 0.646], ["Na", "2i", 0.1997, 0.9433, 0.3958], ["Na", "2i", 0.4294, 0.0425, 0.8749], ["Na", "2i", 0.4613, 0.5702, 0.3746], ["Na", "2i", 0.4953, 0.334, 0.1081], ["Ti", "2i", 0.1667, 0.7153, 0.145], ["Ti", "2i", 0.4204, 0.7881, 0.6371], ["O", "2i", 0.1133, 0.2007, 0.8543], ["O", "2i", 0.1816, 0.7145, 0.3045], ["O", "2i", 0.181, 0.9185, 0.6024], ["O", "2i", 0.2012, 0.518, 0.0875], ["O", "2i", 0.3315, 0.6225, 0.7476], ["O", "2i", 0.3516, 0.8377, 0.0404], ["O", "2i", 0.4133, 0.3109, 0.4955], ["O", "2i", 0.4284, 0.1141, 0.2854]], "relaxed_in": "r²SCAN", "starting_structure": "a calculated one from the Materials Project"}, "ground_state": {"method": "r²SCAN", "program": "dft", "energy_above_hull_meV_per_atom": 0, "band_gap_eV": 4.22, "magnetic_order": "none"}, "notes_on_the_results": {"notes": ["With 2% less and more volume (steps of 0.02 in ln V), and the shape and atoms relaxed, the pressure changes by +0.98 and −0.88 GPa, which is a bulk modulus of 46.5 GPa. Each 1% of volume changes a by 0.40%, b by 0.31% and c by 0.21%, and the angles too.", "The r²SCAN gap changes by +85 meV when squeezed and by −86 meV when stretched, so dE/d ln V is −4.28 eV and dE/dP is 92.0 meV per GPa.", "The least direct gap changes by +86 meV when squeezed and by −87 meV when stretched, so its dE/d ln V is −4.32 eV and its dE/dP is 92.9 meV per GPa."]}, "run_times": {"this_property": ["r²SCAN relaxation in a fixed cell, 9 runs (36 atoms, 72 k-points): from 39 s (3 steps) to 77 s (4 steps) on 16 vCPUs, summing to 8.3 min.", "r²SCAN single point with band energies, 3 runs (36 atoms, 18 k-points, bands at 41 k-points): 15 to 40 s each on 16 vCPUs, summing to 71 s.", "Together these used 2.5 vCPU-hours."]}}